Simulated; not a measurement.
{"formula": "K3LaTe2O9", "space_group": "P6_3/mmc", "property": "infrared spectrum", "method": {"name": "r²SCAN, from the harmonic vibrations at Γ and the Born charges", "program": "dft", "known_error": "In our tests of r²SCAN on 200 measured infrared and Raman lines of 41 crystals, half of the frequencies were within 1.6% and nine in ten within 7%, soft ones worst, but no intensity was compared with a measurement."}, "notes": ["By symmetry, the optical modes are 5A1g + 6E1g + 8E2g, seen in Raman spectra alone; 6A2u + 8E1u, seen in infrared spectra alone; and A1u + 2A2g + 6B1g + 2B1u + B2g + 6B2u + 7E2u, seen in neither.", "Only a few kinds of bond are examined in naming a mode's motion, so it may also stretch others.", "The lines are at their harmonic, transverse frequencies, and a negative one is imaginary. Stability away from Γ wasn't calculated. Intensities are areas, averaged over directions and for a mole of the formula as it's written. A relative one has the largest as 100, and is null where symmetry forbids the line. Brackets give the direction of the field that is absorbed. Only the main shares of the kinetic energy are given.", "The values leave out spin–orbit coupling.", "The remaining notes are on the crystal's structure and ground state.", "The gap in r²SCAN is typically 20 to 30% too narrow, by our tests."], "caution": "Some of these results are doubtful; see the notes after them.", "values": {"infrared_active_lines": 14, "strongest_line_cm-1": null, "as_calculated_for_the_unstable_structure": {"strongest_line_cm-1": 691, "its_intensity_km_per_mol": 3575, "total_intensity_km_per_mol": 9792, "highest_polar_longitudinal_frequency_cm-1": 807, "lines": [{"frequency_cm-1": -35, "symmetry": "A2g", "relative_intensity": null, "raman_active": false, "kinetic_energy": "O 100%", "motion": "turns Te₂O₉ groups"}, {"frequency_cm-1": 41, "symmetry": "E2u", "relative_intensity": null, "raman_active": false, "kinetic_energy": "O 36%, Te 33%, La 25%", "motion": "turns Te₂O₉ groups"}, {"frequency_cm-1": 48, "symmetry": "E1g", "relative_intensity": null, "raman_active": true, "kinetic_energy": "O 72%, Te 25%", "motion": "turns Te₂O₉ groups"}, {"frequency_cm-1": 56, "symmetry": "B1u", "relative_intensity": null, "raman_active": false, "kinetic_energy": "O 100%", "motion": "turns Te₂O₉ groups"}, {"frequency_cm-1": 59, "symmetry": "B1g", "relative_intensity": null, "raman_active": false, "kinetic_energy": "K 94%"}, {"frequency_cm-1": 69, "symmetry": "A2u (∥ c)", "relative_intensity": 3, "raman_active": false, "kinetic_energy": "K 88%"}, {"frequency_cm-1": 70, "symmetry": "E2g", "relative_intensity": null, "raman_active": true, "kinetic_energy": "K 39%, Te 35%, O 26%", "motion": "shifts Te₂O₉ groups"}, {"frequency_cm-1": 89, "symmetry": "A1g", "relative_intensity": null, "raman_active": true, "kinetic_energy": "K 99%"}, {"frequency_cm-1": 97, "symmetry": "B2u", "relative_intensity": null, "raman_active": false, "kinetic_energy": "K 96%"}, {"frequency_cm-1": 108, "symmetry": "E1u (⊥ c)", "relative_intensity": 4, "raman_active": false, "kinetic_energy": "K 87%"}, {"frequency_cm-1": 108, "symmetry": "E2u", "relative_intensity": null, "raman_active": false, "kinetic_energy": "K 79%, O 18%"}, {"frequency_cm-1": 113, "symmetry": "E1g", "relative_intensity": null, "raman_active": true, "kinetic_energy": "K 95%"}, {"frequency_cm-1": 115, "symmetry": "E2g", "relative_intensity": null, "raman_active": true, "kinetic_energy": "K 67%, O 22%"}, {"frequency_cm-1": 115, "symmetry": "B2g", "relative_intensity": null, "raman_active": false, "kinetic_energy": "O 100%", "motion": "bends Te₂O₉ groups"}, {"frequency_cm-1": 120, "symmetry": "E1u (⊥ c)", "relative_intensity": 11, "raman_active": false, "kinetic_energy": "K 84%"}, {"frequency_cm-1": 122, "symmetry": "A2u (∥ c)", "relative_intensity": 4, "raman_active": false, "kinetic_energy": "K 80%"}, {"frequency_cm-1": 123, "symmetry": "E2g", "relative_intensity": null, "raman_active": true, "kinetic_energy": "K 91%"}, {"frequency_cm-1": 124, "symmetry": "B1g", "relative_intensity": null, "raman_active": false, "kinetic_energy": "Te 45%, K 37%, O 18%", "motion": "shifts Te₂O₉ groups"}, {"frequency_cm-1": 133, "symmetry": "B1g", "relative_intensity": null, "raman_active": false, "kinetic_energy": "K 67%, Te 27%"}, {"frequency_cm-1": 137, "symmetry": "A1u", "relative_intensity": null, "raman_active": false, "kinetic_energy": "O 100%", "motion": "bends Te₂O₉ groups"}, {"frequency_cm-1": 154, "symmetry": "E2u", "relative_intensity": null, "raman_active": false, "kinetic_energy": "La 60%, O 26%"}, {"frequency_cm-1": 158, "symmetry": "B2u", "relative_intensity": null, "raman_active": false, "kinetic_energy": "La 79%"}, {"frequency_cm-1": 163, "symmetry": "E1u (⊥ c)", "relative_intensity": 16, "raman_active": false, "kinetic_energy": "La 56%, O 29%"}, {"frequency_cm-1": 175, "symmetry": "E2g", "relative_intensity": null, "raman_active": true, "kinetic_energy": "O 86%", "motion": "bends Te₂O₉ groups"}, {"frequency_cm-1": 184, "symmetry": "A2u (∥ c)", "relative_intensity": 13, "raman_active": false, "kinetic_energy": "La 67%"}, {"frequency_cm-1": 188, "symmetry": "E1u (⊥ c)", "relative_intensity": 2, "raman_active": false, "kinetic_energy": "O 79%", "motion": "bends Te₂O₉ groups"}, {"frequency_cm-1": 221, "symmetry": "A2g", "relative_intensity": null, "raman_active": false, "kinetic_energy": "O 100%", "motion": "bends Te₂O₉ groups"}, {"frequency_cm-1": 222, "symmetry": "E1g", "relative_intensity": null, "raman_active": true, "kinetic_energy": "Te 63%, O 36%", "motion": "bends Te₂O₉ groups"}, {"frequency_cm-1": 224, "symmetry": "B1u", "relative_intensity": null, "raman_active": false, "kinetic_energy": "O 100%", "motion": "bends Te₂O₉ groups"}, {"frequency_cm-1": 234, "symmetry": "E2u", "relative_intensity": null, "raman_active": false, "kinetic_energy": "Te 54%, O 34%", "motion": "bends Te₂O₉ groups"}, {"frequency_cm-1": 283, "symmetry": "A1g", "relative_intensity": null, "raman_active": true, "kinetic_energy": "Te 57%, O 43%", "motion": "bends Te₂O₉ groups"}, {"frequency_cm-1": 286, "symmetry": "E2u", "relative_intensity": null, "raman_active": false, "kinetic_energy": "O 98%", "motion": "bends Te₂O₉ groups"}, {"frequency_cm-1": 301, "symmetry": "B2u", "relative_intensity": null, "raman_active": false, "kinetic_energy": "Te 52%, O 31%, La 16%", "motion": "bends Te₂O₉ groups"}, {"frequency_cm-1": 302, "symmetry": "E1u (⊥ c)", "relative_intensity": 6, "raman_active": false, "kinetic_energy": "O 92%", "motion": "bends Te₂O₉ groups"}, {"frequency_cm-1": 308, "symmetry": "E1g", "relative_intensity": null, "raman_active": true, "kinetic_energy": "O 98%", "motion": "bends Te₂O₉ groups"}, {"frequency_cm-1": 316, "symmetry": "A2u (∥ c)", "relative_intensity": 27, "raman_active": false, "kinetic_energy": "O 67%, Te 30%", "motion": "bends Te₂O₉ groups"}, {"frequency_cm-1": 322, "symmetry": "E2g", "relative_intensity": null, "raman_active": true, "kinetic_energy": "O 94%", "motion": "bends Te₂O₉ groups"}, {"frequency_cm-1": 381, "symmetry": "B1g", "relative_intensity": null, "raman_active": false, "kinetic_energy": "O 91%", "motion": "bends Te₂O₉ groups"}, {"frequency_cm-1": 403, "symmetry": "B2u", "relative_intensity": null, "raman_active": false, "kinetic_energy": "O 67%, Te 33%", "motion": "bends Te₂O₉ groups"}, {"frequency_cm-1": 407, "symmetry": "A1g", "relative_intensity": null, "raman_active": true, "kinetic_energy": "O 63%, Te 36%", "motion": "bends Te₂O₉ groups"}, {"frequency_cm-1": 425, "symmetry": "E2g", "relative_intensity": null, "raman_active": true, "kinetic_energy": "O 81%, Te 19%", "motion": "bends Te₂O₉ groups"}, {"frequency_cm-1": 426, "symmetry": "E1u (⊥ c)", "relative_intensity": 17, "raman_active": false, "kinetic_energy": "O 80%, Te 19%", "motion": "bends Te₂O₉ groups"}, {"frequency_cm-1": 448, "symmetry": "E2u", "relative_intensity": null, "raman_active": false, "kinetic_energy": "O 98%", "motion": "stretches Te–O antisymmetrically"}, {"frequency_cm-1": 450, "symmetry": "E1g", "relative_intensity": null, "raman_active": true, "kinetic_energy": "O 98%", "motion": "stretches Te–O antisymmetrically"}, {"frequency_cm-1": 528, "symmetry": "A2u (∥ c)", "relative_intensity": 35, "raman_active": false, "kinetic_energy": "O 88%", "motion": "stretches Te–O"}, {"frequency_cm-1": 556, "symmetry": "E1u (⊥ c)", "relative_intensity": 14, "raman_active": false, "kinetic_energy": "O 93%", "motion": "stretches Te–O"}, {"frequency_cm-1": 557, "symmetry": "E2g", "relative_intensity": null, "raman_active": true, "kinetic_energy": "O 93%", "motion": "stretches Te–O"}, {"frequency_cm-1": 605, "symmetry": "B1g", "relative_intensity": null, "raman_active": false, "kinetic_energy": "O 87%", "motion": "stretches Te–O"}, {"frequency_cm-1": 662, "symmetry": "A1g", "relative_intensity": null, "raman_active": true, "kinetic_energy": "O 99%", "motion": "stretches Te–O symmetrically"}, {"frequency_cm-1": 662, "symmetry": "B2u", "relative_intensity": null, "raman_active": false, "kinetic_energy": "O 99%", "motion": "stretches Te–O symmetrically"}, {"frequency_cm-1": 691, "symmetry": "E1u (⊥ c)", "relative_intensity": 100, "raman_active": false, "kinetic_energy": "O 92%", "motion": "stretches Te–O antisymmetrically"}, {"frequency_cm-1": 693, "symmetry": "E2u", "relative_intensity": null, "raman_active": false, "kinetic_energy": "O 91%", "motion": "stretches Te–O antisymmetrically"}, {"frequency_cm-1": 697, "symmetry": "E2g", "relative_intensity": null, "raman_active": true, "kinetic_energy": "O 92%", "motion": "stretches Te–O antisymmetrically"}, {"frequency_cm-1": 698, "symmetry": "E1g", "relative_intensity": null, "raman_active": true, "kinetic_energy": "O 92%", "motion": "stretches Te–O antisymmetrically"}, {"frequency_cm-1": 752, "symmetry": "A2u (∥ c)", "relative_intensity": 23, "raman_active": false, "kinetic_energy": "O 98%", "motion": "stretches Te–O symmetrically"}, {"frequency_cm-1": 812, "symmetry": "B2u", "relative_intensity": null, "raman_active": false, "kinetic_energy": "O 92%", "motion": "stretches Te–O symmetrically"}, {"frequency_cm-1": 821, "symmetry": "B1g", "relative_intensity": null, "raman_active": false, "kinetic_energy": "O 95%", "motion": "stretches Te–O symmetrically"}, {"frequency_cm-1": 825, "symmetry": "A1g", "relative_intensity": null, "raman_active": true, "kinetic_energy": "O 94%", "motion": "stretches Te–O symmetrically"}]}}, "structure": {"cell": {"a": 6.075, "c": 15.1}, "sites": [["K", "2b", 0, 0, 0.25], ["K", "4f", "1/3", "2/3", 0.1172], ["La", "2a", 0, 0, 0], ["Te", "4f", "1/3", "2/3", 0.6561], ["O", "6h", 0.5288, 0.0576, 0.25], ["O", "12k", 0.1794, 0.3588, 0.5946]], "relaxed_in": "r²SCAN", "starting_structure": "a measured one from the Crystallography Open Database"}, "ground_state": {"method": "r²SCAN", "program": "dft", "energy_above_hull_meV_per_atom": 0, "magnetic_order": "none"}, "notes_on_the_results": {"notes": ["No line or strength counts as a value, since the structure is unstable.", "The Born charges, as means over directions and each element's atoms, are 1.20 for K, 4.74 for La, 4.78 for Te and −1.99 for O. A line's dipole needn't follow from the mean Born charges, since their principal values run from −3.62 to −1.23 for O.", "An imaginary frequency means that in r²SCAN the crystal would distort along that vibration. Moving the atoms along the vibration at 35i cm⁻¹ would lower the space group to P6_3/m."]}, "run_times": {"this_property": ["r²SCAN DFPT Γ-point phonons, permittivity and Born charges with their ground state (30 atoms, 32 k-points, further k-points of its own for the field's response): 6.9 min on 4 vCPUs (Intel Xeon 6975P-C)."]}}